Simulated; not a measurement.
{"formula": "Sc6MgTe2", "space_group": "P-62m", "property": "relaxed structure and formation energy", "method": {"name": "r²SCAN", "program": "dft", "known_error": "On compounds other than oxides and halides in our tests, it missed measured formation enthalpies by 0.06 eV per atom and volumes by 1.6% on average. Its competing phases and elements may have used any of our builds. Put on one zero, their energies agreed within 0.13 meV per atom in nine of ten, but about one magnetic run in fifty ended in another state."}, "notes": ["A learned potential took the relaxation's first steps, and DFT finished it. No distortion of lower symmetry was looked for, except any that an order of spins or orbitals brings, so the crystal may be unstable against one.", "The values with spin–orbit coupling rest on a further run, with no atom moved and the spins started along c. All the others leave it out.", "The hull is built from a list of measured and predicted phases of these elements, in the same method. Most of those were relaxed by a learned potential and then loosely by DFT, which in a few left the potential's cell as it was.", "In our tests the cohesive energies of 22 transition metals missed by 0.4 eV per atom on average, and a compound carries its elements' errors in proportion.", "The states at the Fermi level are averaged over about 0.1 eV.", "A label such as Sc1 counts that element's sites, in the structure's order.", "The formation energy is relative to hcp Sc (ferromagnetic in r²SCAN, unlike the real metal; the moments lower that metal by about 40 meV per Sc atom), hcp Mg and trigonal Te.", "Our list of phases has no other structure of this formula, so none was compared."], "caution": "Some of these results are doubtful; see the notes after them.", "values": {"formation_energy_eV_per_atom": -0.547, "energy_above_hull_meV_per_atom": 81, "cohesive_energy_eV_per_atom": 3.93, "band_gap_eV": 0.0, "states_at_fermi_level_per_eV_per_atom": 0.82, "unenhanced_sommerfeld_coefficient_mJ_per_K2_per_mol_of_atoms": 1.93, "density_g_per_cm3": 4.34, "volume_Å3_per_atom": 23.37, "magnetic_order": "ferromagnetic", "kind_of_order_is_decided_in_this_method": false, "net_moment_μB_per_formula_unit": 1.53, "formation_energy_with_spin_orbit_eV_per_atom": -0.542, "band_gap_with_spin_orbit_eV": 0.0, "states_at_fermi_level_with_spin_orbit_per_eV_per_atom": 0.82, "dimensions_of_bonding": 3, "is_polar": false, "nearest_neighbours_Å": {"Sc–Mg": 2.84, "Sc–Te": 2.96}, "neighbours": {"Sc1": "4 Te at 3.10 Å, 1 Mg at 3.16 Å and 6 Sc (2 at 3.31 and 4 at 3.39 Å)", "Sc2": "2 Mg at 2.84 Å, 2 Te at 2.96 Å and 8 Sc (2 at 3.31, 4 at 3.39 and 2 at 3.58 Å)", "Mg": "9 Sc (6 at 2.84 and 3 at 3.16 Å) [tricapped trigonal prism]", "Te": "9 Sc (3 at 2.96 and 6 at 3.10 Å)"}, "shortest_distances_of_other_pairs_Å": {"Mg–Mg": 3.89}, "lowest_mixture_of_other_formulas": [{"formula": "Sc8Te3", "space_group": "C2/m", "share_of_atoms": 0.611, "formation_energy_eV_per_atom": -0.761, "structure_is_from": "the Materials Project"}, {"formula": "ScMg", "space_group": "Pm-3m", "share_of_atoms": 0.222, "formation_energy_eV_per_atom": -0.039, "structure_is_from": "the Materials Project"}, {"formula": "Sc2Te", "space_group": "Pnma", "share_of_atoms": 0.167, "formation_energy_eV_per_atom": -0.924, "structure_is_from": "the Materials Project"}], "energy_above_that_mixture_meV_per_atom": 81}, "structure": {"cell": {"a": 7.903, "c": 3.889}, "sites": [["Sc", "3f", 0.3997, 0, 0], ["Sc", "3g", 0.7385, 0, 0.5], ["Mg", "1a", 0, 0, 0], ["Te", "2d", "1/3", "2/3", 0.5]], "relaxed_in": "r²SCAN", "before_relaxation": {"source": "a calculated one from the Alexandria database", "space_group": "P-62m", "cell": {"a": 7.947, "c": 3.847}, "sites": [["Sc", "3f", 0.3994, 0, 0], ["Sc", "3g", 0.7348, 0, 0.5], ["Mg", "1a", 0, 0, 0], ["Te", "2d", "1/3", "2/3", 0.5]]}}, "notes_on_the_results": {"notes": ["Through its 4 Te, Sc1 shares edges with 8 Sc, and corners with 16 Sc (Sc–Te–Sc 68 to 141°). Through its 2 Te, Sc2 shares edges with 2 Sc, and corners with 12 Sc (Sc–Te–Sc 68 to 141°). That count leaves out Mg.", "The magnetic order is undecided, since the lowest states are too close to rank with confidence. DFT often gives a metal weak moments that the real one lacks, so this one's may not be real."]}, "run_times": {"relaxation_and_ground_state": ["The learned potential PET-MAD, first guess at the structure, which DFT may not use (9 atoms): 10 s on 4 vCPUs (AMD EPYC).", "r²SCAN single point, 5 runs (9 atoms): from 11 s (250 k-points, light settings) to 64 s (360 k-points, spin-polarised, light settings) on 4 vCPUs (Intel Xeon), summing to 2.5 min.", "r²SCAN single point, 7 runs (spin-polarised): from 17 s (9 atoms, 686 k-points) to 2.8 min (18 atoms, 180 k-points, light settings) on 16 vCPUs, summing to 7.4 min.", "r²SCAN relaxation (9 atoms, 250 k-points, spin-polarised, 6 steps): 19 s on 16 vCPUs (AMD EPYC).", "r²SCAN single point with band energies (9 atoms, 686 k-points, bands at 128 k-points, spin-polarised): 54 s on 16 vCPUs (Intel Xeon).", "r²SCAN single point with density of states (9 atoms, 128 k-points, 1,024-point k-mesh for the density of states, spin-polarised): 10 s on 16 vCPUs (AMD EPYC).", "r²SCAN+SOC single point with density of states (9 atoms, 128 k-points, 1,024-point k-mesh for the density of states): 61 s on 16 vCPUs (Intel Xeon).", "Together these used 2.8 vCPU-hours."]}}